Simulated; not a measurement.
{"material": "amorphous SiO₂/largely crystalline HfO₂ with an oxide layer of 75% Ba and 25% Ta", "family": "dipole layers between amorphous silica and largely crystalline hafnia", "design": {"dopant": "Ta", "codopant": "Ba", "share": 75}, "added_cations_1e14_per_cm2": {"Ba": 5.44, "Ta": 1.81}, "method": "Learned potentials made this structure. NEP89 quenched the two films, and PET-MAD relaxed them, and then, with every mass set to 25 u, melted the middle of the stack at 5000 K, held it at 3200 K for 4.5 ps, cooled it to 1400 K in 9 ps and then to 100 K, and relaxed it. r²SCAN at 500 eV (PAW, Γ point, dipole correction) then relaxed it for up to 12 steps, towards 0.12 eV/Å. Atoms tagged 0 stayed where the potentials put them, and those tagged 2 moved as one body. The undoped stacks' and crystalline oxides' values were calculated beforehand in the DFT code, with the same PAW files. A threshold shift is the vacuum step of a blank, which is the same stack with a layer of HfO₂, less this stack's.", "check_against_measurements": "This method missed its check: for six elements, differences between mean shifts were 0.32 V off, where 0.25 was allowed and predicting no change gives 0.44. That supports a large change's direction, and not its size. The other quantities are unchecked. No measured shift was compared for Ba.", "limits": "There is no silicon channel, gate metal or fixed charge, and the layer was put at the interface by hand. The potentials have no explicit long-range electrostatics. PET-MAD's energies favour large dipoles more than r²SCAN's do, so it probably exaggerates differences between layers. The slab's free faces can set its gap. The melt's height is fixed by an assumed volume for each oxide, which the added thickness mostly repeats.", "note": "This is one small glass. Its step scatters from glass to glass by 0.6 to 1.2 V, depending on the layer, so only the mean of many is a prediction. A state's shares are as the DFT code divides it among the atoms, and another division would give other shares.", "zero_of_the_shifts": "The blank only adds HfO₂ to HfO₂, which should shift nothing, yet its vacuum step lies 0.26 ± 0.05 V from that of the stack with no layer, for an unknown cause. So the zero of these shifts is unsure by about that much, and those from the blank were mostly more negative than the measured ones.", "threshold_shift_of_all_cells_V": {"mean": -1.09, "standard_error": 0.079, "cells": 127, "mean_from_the_stack_with_no_layer": -0.825}, "r2SCAN": {"vacuum_step_hafnia_less_silica_eV": -0.352, "slab_gap_eV": 4.213, "highest_filled_state_shares": {"O": 0.94, "Si": 0.0, "Hf": 0.05, "Ba": 0.01, "Ta": 0.0}, "lowest_empty_state_shares": {"O": 0.58, "Si": 0.09, "Hf": 0.16, "Ba": 0.07, "Ta": 0.1}, "threshold_shift_V": -1.343, "largest_force_left_eV_per_angstrom": 0.114, "dopants": {"Ba": {"effective_coordination_number": 5.09, "oxygen_bond_angstrom": 2.66, "share_of_its_oxygens_on_Si": 0.29, "share_of_its_oxygens_on_Hf": 0.58}, "Ta": {"effective_coordination_number": 4.23, "oxygen_bond_angstrom": 1.894, "share_of_its_oxygens_on_Si": 0.22, "share_of_its_oxygens_on_Hf": 0.33}}, "Si_O_Si_bridges": 44, "oxygens_on_one_Si": 8, "O_O_bonds": 0}, "structure_from_the_learned_potentials": {"cell_angstrom": [10.5, 10.5, 30.0], "elements": "O O O O O Si Si O O O O O O O Si O O Si O O O Si Si Si Si O O Si O O O Si O Si O O O O O O O Si O O O Si O Si O O Si Si O O Si O Si O O Si Si O O O Si O Si O O Si O Si O O O O Hf Hf O Hf Hf O O O O O O O O Hf O O Hf Hf O Hf O Hf Hf O O O Hf O Hf Hf O Hf O Hf O O O O Hf O Hf Hf O Hf O Hf O Hf O O O O O O O O O O O O O O O Hf Hf Hf O O O O Ba O O O Ta O Ba Ba O Ta O Ba Ba O Ba O O", "tags": "0001000011000001111000010111010011111001001001101011111011010011100111102112122122111112222121222111112112221121221212221112111222121122212121121111111111111111111", "positions_angstrom": [[8.595, 2.858, 5.313], [7.49, 2.323, 7.624], [4.572, 2.184, 7.908], [1.446, 9.064, 12.826], [8.938, 7.068, 8.565], [7.246, 3.088, 6.215], [4.482, 1.883, 6.319], [7.182, 4.684, 6.497], [7.456, 3.517, 11.784], [3.906, 2.418, 10.416], [0.291, 10.341, 7.978], [3.583, 8.041, 5.862], [9.866, 8.601, 6.272], [5.073, 6.066, 6.426], [10.054, 2.414, 5.916], [9.961, 4.123, 11.616], [1.992, 3.783, 11.56], [4.954, 1.692, 9.409], [6.47, 1.959, 9.949], [5.875, 2.416, 5.635], [7.478, 7.368, 6.463], [3.532, 6.531, 6.466], [8.811, 2.454, 8.546], [5.495, 8.006, 11.413], [6.568, 6.095, 7.0], [8.667, 3.787, 9.403], [2.332, 9.936, 10.436], [4.432, 9.957, 13.556], [2.935, 6.519, 7.986], [3.598, 4.97, 9.884], [10.207, 0.818, 5.578], [3.209, 9.513, 6.449], [4.955, 0.625, 14.59], [1.929, 10.348, 11.93], [0.584, 0.79, 11.887], [3.26, 0.425, 12.721], [9.081, 1.179, 9.438], [2.65, 5.409, 5.652], [6.499, 6.269, 8.621], [4.764, 0.106, 9.563], [4.184, 0.282, 6.074], [2.167, 3.931, 6.193], [1.045, 5.533, 9.846], [8.343, 9.506, 8.091], [10.048, 2.59, 7.526], [7.642, 6.855, 9.628], [7.376, 5.841, 14.056], [9.527, 10.202, 8.988], [8.144, 5.868, 10.802], [0.786, 3.398, 5.49], [3.521, 3.855, 11.037], [0.362, 9.371, 14.048], [9.674, 9.575, 10.494], [4.266, 8.181, 10.331], [0.853, 4.948, 11.382], [2.064, 4.099, 7.827], [3.628, 9.467, 9.574], [5.259, 6.673, 12.31], [1.741, 9.798, 5.854], [8.545, 4.324, 10.9], [8.673, 8.107, 7.296], [3.147, 9.31, 8.052], [0.854, 6.046, 12.499], [8.31, 1.038, 11.861], [9.589, 0.056, 11.822], [3.262, 2.797, 5.788], [2.335, 5.307, 8.898], [6.885, 8.007, 10.523], [5.806, 1.569, 12.408], [7.013, 1.956, 11.491], [5.424, 9.294, 12.436], [0.245, 10.005, 6.388], [3.969, 2.712, 24.62], [0.033, 2.621, 21.024], [7.147, 2.847, 17.348], [1.528, 2.712, 24.68], [9.049, 1.157, 20.572], [2.677, 4.461, 24.255], [9.177, 7.961, 22.666], [0.877, 9.633, 19.303], [0.088, 6.21, 23.156], [9.218, 9.716, 24.616], [3.105, 5.982, 19.593], [10.447, 6.21, 21.118], [2.822, 3.047, 20.043], [7.333, 0.72, 19.767], [1.237, 9.197, 17.348], [9.217, 2.715, 24.619], [6.776, 2.713, 24.673], [2.676, 0.961, 24.254], [6.457, 0.964, 22.855], [5.191, 2.677, 21.036], [7.923, 4.463, 24.247], [4.159, 4.585, 20.509], [1.527, 9.709, 24.679], [0.09, 2.713, 23.15], [9.18, 0.969, 22.662], [1.114, 2.043, 15.356], [3.898, 1.115, 20.518], [4.895, 9.788, 20.897], [0.157, 4.172, 18.862], [6.46, 9.911, 17.084], [2.676, 7.96, 24.256], [2.264, 0.625, 19.463], [9.513, 4.529, 20.428], [5.338, 6.213, 23.146], [6.452, 4.464, 22.856], [7.924, 7.962, 24.248], [5.325, 4.318, 18.897], [1.126, 2.474, 19.11], [3.929, 0.964, 22.668], [4.704, 8.295, 18.651], [6.776, 6.214, 24.672], [3.97, 9.716, 24.626], [9.072, 7.648, 20.498], [3.928, 7.967, 22.669], [3.864, 7.746, 20.372], [7.926, 0.964, 24.246], [1.205, 0.962, 22.864], [0.092, 9.711, 23.149], [8.098, 3.033, 20.273], [6.479, 2.614, 19.089], [10.215, 0.946, 18.944], [5.339, 2.713, 23.147], [9.125, 6.762, 16.626], [1.775, 2.34, 17.186], [5.763, 3.48, 14.503], [1.203, 4.464, 22.869], [1.529, 6.21, 24.687], [3.972, 6.213, 24.623], [9.995, 9.697, 20.918], [6.777, 9.714, 24.674], [0.268, 8.082, 14.983], [2.142, 8.643, 20.373], [9.174, 4.469, 22.664], [3.925, 4.467, 22.666], [9.218, 6.212, 24.627], [2.704, 2.918, 14.542], [1.205, 7.957, 22.867], [6.191, 9.737, 18.972], [5.338, 9.714, 23.15], [4.43, 2.376, 13.638], [9.938, 2.831, 15.071], [6.454, 7.964, 22.857], [4.429, 4.113, 12.365], [9.478, 9.722, 13.231], [3.682, 10.07, 16.818], [3.755, 8.893, 14.492], [10.281, 7.84, 18.873], [1.476, 6.216, 16.515], [5.722, 5.305, 13.716], [5.178, 6.266, 21.098], [9.704, 5.276, 14.474], [2.602, 6.823, 13.998], [7.518, 8.418, 19.564], [0.261, 7.512, 16.965], [4.958, 1.13, 18.817], [3.339, 4.576, 17.145], [6.842, 6.419, 17.774], [8.216, 5.908, 19.859], [7.546, 1.284, 15.57], [4.748, 5.895, 15.139], [0.888, 0.14, 14.881]]}, "structure_after_r2SCAN": {"cell_angstrom": [10.5, 10.5, 30.0], "elements": "O O O O O Si Si O O O O O O O Si O O Si O O O Si Si Si Si O O Si O O O Si O Si O O O O O O O Si O O O Si O Si O O Si Si O O Si O Si O O Si Si O O O Si O Si O O Si O Si O O O O Hf Hf O Hf Hf O O O O O O O O Hf O O Hf Hf O Hf O Hf Hf O O O Hf O Hf Hf O Hf O Hf O O O O Hf O Hf Hf O Hf O Hf O Hf O O O O O O O O O O O O O O O Hf Hf Hf O O O O Ba O O O Ta O Ba Ba O Ta O Ba Ba O Ba O O", "tags": "0001000011000001111000010111010011111001001001101011111011010011100111102112122122111112222121222111112112221121221212221112111222121122212121121111111111111111111", "positions_angstrom": [[8.595, 2.858, 5.313], [7.49, 2.323, 7.624], [4.572, 2.184, 7.908], [1.51, 8.986, 12.777], [8.938, 7.068, 8.565], [7.246, 3.088, 6.215], [4.482, 1.883, 6.319], [7.182, 4.684, 6.497], [7.497, 3.469, 11.768], [3.943, 2.394, 10.408], [0.291, 10.341, 7.978], [3.583, 8.041, 5.862], [9.866, 8.601, 6.272], [5.073, 6.066, 6.426], [10.054, 2.414, 5.916], [9.988, 4.1, 11.595], [2.019, 3.752, 11.537], [4.989, 1.673, 9.401], [6.511, 1.936, 9.933], [5.875, 2.416, 5.635], [7.478, 7.368, 6.463], [3.532, 6.531, 6.466], [8.811, 2.454, 8.546], [5.52, 7.985, 11.398], [6.568, 6.095, 7.0], [8.68, 3.794, 9.388], [2.386, 9.952, 10.432], [4.471, 9.921, 13.561], [2.935, 6.519, 7.986], [3.602, 4.947, 9.879], [10.207, 0.818, 5.578], [3.209, 9.513, 6.449], [5.063, 0.559, 14.591], [1.978, 10.312, 11.939], [0.624, 0.742, 11.898], [3.298, 0.385, 12.743], [9.08, 1.177, 9.434], [2.65, 5.409, 5.652], [6.499, 6.269, 8.621], [4.817, 0.082, 9.524], [4.184, 0.282, 6.074], [2.167, 3.931, 6.193], [1.054, 5.535, 9.853], [8.343, 9.506, 8.091], [10.048, 2.59, 7.526], [7.651, 6.844, 9.629], [7.527, 5.786, 13.925], [9.527, 10.202, 8.988], [8.146, 5.846, 10.789], [0.786, 3.398, 5.49], [3.555, 3.826, 11.039], [0.447, 9.249, 14.023], [9.698, 9.559, 10.479], [4.293, 8.163, 10.309], [0.884, 4.924, 11.384], [2.064, 4.099, 7.827], [3.664, 9.461, 9.566], [5.305, 6.638, 12.273], [1.741, 9.798, 5.854], [8.568, 4.308, 10.895], [8.673, 8.107, 7.296], [3.147, 9.31, 8.052], [0.9, 5.992, 12.526], [8.356, 0.99, 11.878], [9.637, 0.002, 11.836], [3.262, 2.797, 5.788], [2.335, 5.307, 8.898], [6.912, 8.008, 10.512], [5.834, 1.507, 12.365], [7.056, 1.908, 11.478], [5.446, 9.263, 12.422], [0.245, 10.005, 6.388], [4.446, 2.293, 24.63], [0.498, 2.211, 21.035], [7.579, 2.423, 17.33], [2.004, 2.293, 24.691], [9.504, 0.753, 20.586], [3.154, 4.042, 24.265], [9.654, 7.542, 22.676], [1.322, 9.233, 19.307], [0.565, 5.791, 23.166], [9.694, 9.297, 24.627], [3.56, 5.579, 19.627], [10.911, 5.815, 21.119], [3.274, 2.612, 20.144], [7.803, 0.313, 19.758], [1.594, 8.894, 17.309], [9.694, 2.296, 24.629], [7.252, 2.294, 24.684], [3.153, 0.542, 24.264], [6.934, 0.544, 22.866], [5.678, 2.266, 21.042], [8.4, 4.044, 24.258], [4.628, 4.162, 20.525], [2.004, 9.29, 24.69], [0.567, 2.294, 23.161], [9.656, 0.55, 22.673], [1.356, 1.864, 15.436], [4.361, 0.715, 20.544], [5.366, 9.37, 20.906], [0.698, 3.792, 18.892], [6.848, 9.57, 17.074], [3.153, 7.541, 24.267], [2.747, 0.209, 19.443], [10.0, 4.126, 20.433], [5.815, 5.794, 23.156], [6.929, 4.044, 22.867], [8.4, 7.543, 24.259], [5.717, 3.872, 18.87], [1.605, 2.058, 19.157], [4.406, 0.544, 22.679], [5.153, 7.89, 18.666], [7.253, 5.795, 24.682], [4.446, 9.296, 24.636], [9.519, 7.24, 20.511], [4.405, 7.548, 22.68], [4.334, 7.355, 20.41], [8.403, 0.544, 24.256], [1.682, 0.543, 22.875], [0.569, 9.292, 23.16], [8.579, 2.629, 20.235], [6.934, 2.204, 19.081], [10.684, 0.55, 18.971], [5.816, 2.294, 23.158], [9.326, 6.564, 16.636], [2.214, 2.021, 17.212], [5.915, 3.454, 14.477], [1.68, 4.045, 22.879], [2.006, 5.792, 24.697], [4.449, 5.794, 24.633], [10.469, 9.285, 20.926], [7.254, 9.295, 24.684], [0.369, 7.953, 14.948], [2.605, 8.225, 20.34], [9.651, 4.05, 22.674], [4.402, 4.048, 22.677], [9.694, 5.793, 24.638], [2.817, 2.846, 14.527], [1.682, 7.538, 22.878], [6.642, 9.341, 18.972], [5.815, 9.295, 23.161], [4.569, 2.344, 13.679], [10.195, 2.688, 15.237], [6.931, 7.545, 22.868], [4.474, 4.072, 12.361], [9.546, 9.628, 13.223], [4.072, 9.819, 16.895], [3.792, 8.849, 14.488], [10.683, 7.49, 18.847], [1.63, 5.963, 16.358], [5.852, 5.271, 13.682], [5.656, 5.845, 21.09], [9.813, 5.065, 14.508], [2.747, 6.721, 13.949], [7.955, 8.006, 19.574], [0.49, 7.295, 16.895], [5.414, 0.719, 18.848], [3.522, 4.467, 17.242], [7.144, 6.011, 17.901], [8.699, 5.497, 19.853], [7.856, 0.893, 15.529], [4.933, 5.876, 15.126], [0.941, 0.018, 14.865]]}, "run_times": ["melt and quench of 2 cells with the learned potential PET-MAD, 64 runs (163 atoms): 2,052 to 5,131 s each on 4 vCPUs (AMD EPYC, Intel Xeon).", "r²SCAN relaxation, 128 runs (163 atoms): 124 to 1,197 s each on 16 vCPUs (AMD EPYC, Intel Xeon).", "HSE06 single point, 4 runs (163 atoms): 412 to 1,347 s each on 16 vCPUs (AMD EPYC, Intel Xeon)."]}